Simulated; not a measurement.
{"formula": "LuPtGe", "space_group": "Pnma", "property": "orbital make-up of the electronic states", "method": {"name": "r²SCAN, with Löwdin's projections of the states", "program": "our DFT code", "known_error": "In our tests on 61 crystals, our DFT code and VASP agreed within 0.05 eV on a centre and 1 point on a share nine times in ten, but another choice of orbitals often changes a share by 10 to 60% of itself, and typically moves a centre by 0.1 eV, or by 0.3 for an early metal's d and 0.7 for a metal's p."}, "notes": ["Our DFT code projects the states on free atoms' orbitals, made orthogonal by Löwdin's method, and our own script averages over energy, so counts and shares are approximate.", "A shell's centre is the mean energy of the middle 80% of its filled states, over all its element's atoms, and its marks are the means around their 10% and 90% points. Its count includes its share of the bonds, so a formally empty shell has one too.", "Energies are from the Fermi level, and states are counted down to −12 eV, or −17 for Lu 5d, Ge 4s and Ge 4p. A shell may have gaps between its marks, so its centre is a mean and needn't be a level. Weight in a distant band can pull a mark far out, and the centre too.", "Densities of states are of both spins, and are converged to about 5%, except beside narrow peaks and in dips. Those at the Fermi level are averaged over about 0.1 eV, so beside a steep edge they take in its tail.", "The rest of the states lies in shells that aren't named, such as most elements' outer s, or in no orbital, as between the atoms. Most metals' empty p shells aren't projected on, so their neighbours' counts and shares take in part of that weight.", "The d shell of Lu is wide enough to take in part of the neighbours' states, so its weight in the filled states and at the Fermi level can be too high.", "r²SCAN puts Lu's filled 4f levels too high, so their centre is too shallow.", "These states are calculated without spin–orbit coupling, which would split Lu 4f and Pt 5d."], "structure": {"cell": {"a": 6.866, "b": 4.295, "c": 7.526}, "sites": [["Lu", "4c", 0.0027, 0.25, 0.2033], ["Pt", "4c", 0.2946, 0.25, 0.9164], ["Ge", "4c", 0.1907, 0.25, 0.5908]], "relaxed_in": "r²SCAN", "starting_structure": "a calculated one from the Materials Project"}, "values": {"filled_shells": {"Lu 5d": {"electrons_per_atom": 2.1, "centre_eV": -3.28, "lower_mark_eV": -8.5, "upper_mark_eV": -0.5}, "Lu 4f": {"electrons_per_atom": 14.0, "centre_eV": -5.09, "lower_mark_eV": -5.2, "upper_mark_eV": -5.0}, "Pt 5d": {"electrons_per_atom": 8.9, "centre_eV": -3.98, "lower_mark_eV": -5.6, "upper_mark_eV": -2.2}, "Ge 4s": {"electrons_per_atom": 1.3, "centre_eV": -9.39, "lower_mark_eV": -10.8, "upper_mark_eV": -3.3}, "Ge 4p": {"electrons_per_atom": 3.0, "centre_eV": -3.63, "lower_mark_eV": -6.2, "upper_mark_eV": -0.7}}, "states_at_the_fermi_level_per_eV_per_atom": 0.34, "mean_states_per_eV_per_atom_in_ranges_from_the_fermi_level": {"−1.5 to 0 eV": 0.49, "−0.3 to 0 eV": 0.38, "0 to 0.3 eV": 0.32, "0 to 1.5 eV": 0.38}, "shares_at_the_fermi_level_percent": {"Lu 5d": 41, "Ge 4p": 30, "Pt 5d": 19, "Ge 4s": 2, "the rest": 8}, "states_at_the_fermi_level_per_eV_per_atom_of_its_element": {"Lu 5d": 0.42, "Lu 4f": 0.002, "Pt 5d": 0.2, "Ge 4s": 0.023, "Ge 4p": 0.31}}, "ground_state": {"method": "r²SCAN", "program": "our DFT code", "energy_above_hull_meV_per_atom": 0, "magnetic_order": "none"}, "notes_on_the_results": {"notes": ["Within 1.5 eV of the Fermi level the density of states, per eV and atom and averaged over about 0.1 eV, is highest (0.94) at +1.35 eV. Within 1.5 eV of the Fermi level it is lowest (0.22) at +0.75 eV."]}, "run_times": {"this_property": ["Our DFT code, r²SCAN single point with density of states (12 atoms, 200 k-points, 1,350-point k-mesh for the density of states): 48 s on 16 vCPUs (AMD EPYC)."]}}